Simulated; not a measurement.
{"formula": "Hf2FeP", "space_group": "P2_1/m", "property": "plasma frequency and Fermi velocity", "method": {"name": "r²SCAN", "program": "The DFT code and BoltzTraP2 26.3.1", "known_error": "In our tests on 28 metals, its plasma frequencies missed the measured ones by 13% in the median and were mostly too high, most of all in the magnets Fe and FeSn, at 1.7 and 2.6 times the measured."}, "notes": ["BoltzTraP2 interpolated the bands from 429 irreducible k-points. The sums over the Fermi surface are at 300 K, without spin–orbit coupling. The plasma frequency is Drude's, unscreened. All electrons are taken to have one mean free path λ, which isn't calculated. Correlations that make electrons heavier are left out.", "These are the figures of the magnetic order that is given, and can change much with that order.", "The remaining notes are on the crystal's structure and ground state.", "r²SCAN puts the magnetic metals Cr, Fe and Co too low in energy beside many of their compounds, so one that has been made can seem unstable, most of all where that element is among its competing phases.", "r²SCAN can give a metal moments that are too large, or that the real one lacks, and can choose the wrong order."], "values": {"plasma_frequency_eV": 2.53, "rms_fermi_velocity_1e5_m_per_s": 3.27, "resistivity_times_mean_free_path_1e-16_ohm_m2": 26.5, "lowest_plasma_frequency_eV": 1.8, "highest_plasma_frequency_eV": 2.88, "resistivity_times_mean_free_path_along_best_axis_1e-16_ohm_m2": 19.4, "resistivity_times_mean_free_path_along_worst_axis_1e-16_ohm_m2": 44.7}, "structure": {"cell": {"a": 5.243, "b": 3.512, "c": 7.559, "beta": 108.7}, "sites": [["Hf", "2e", 0.2107, 0.25, 0.425], ["Hf", "2e", 0.7214, 0.25, 0.9316], ["Fe", "2e", 0.1291, 0.25, 0.7838], ["P", "2e", 0.6323, 0.25, 0.2874]], "relaxed_in": "r²SCAN", "starting_structure": "a calculated one from the Alexandria database"}, "ground_state": {"method": "r²SCAN", "program": "dft", "energy_above_hull_meV_per_atom": 112, "magnetic_order": "antiferromagnetic"}, "notes_on_the_results": {"notes": ["The plasma frequency is 2.88 eV along b, 2.77 at 12° from [101] and 1.80 at 9° from [10−1], with a root mean square of 2.53. On their own k-mesh, these sums have 0.38 states per eV and atom at the Fermi level.", "The resistivity times λ is 19.4 × 10⁻¹⁶ Ω m² along b, 25.5 at 19° from [101] and 44.7 at 3° from [10−1], with a harmonic mean of 26.5."]}, "run_times": {"this_property": ["r²SCAN single point with band energies, 3 runs (8 atoms, 672 k-points, spin-polarised): from 52 s (bands at 162 k-points) to 72 s (bands at 429 k-points) on 16 vCPUs (AMD EPYC), summing to 3.2 min.", "BoltzTraP2, band interpolation and Boltzmann transport, 2 runs (8 atoms, 10 bands): 4 s (162 irreducible k-points) and 4 s (429 irreducible k-points) on 4 vCPUs (AMD EPYC).", "Together these used 51 vCPU-minutes."]}}